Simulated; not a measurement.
{"formula": "Sr2Mg3F10", "space_group": "C2/m", "property": "effective masses", "method": {"name": "r²SCAN without spin–orbit coupling or phonons, as the bare bands' conductivity masses, averaged over each edge's carriers at 300 K", "program": "The DFT code and BoltzTraP2 26.3.1", "known_error": "We have no test on bands as narrow as its holes', whose masses depend strongly on the functional, and whose real carriers often hop as small polarons, while in our tests the electrons' masses of 12 semiconductors were 8% off HSE06's."}, "notes": ["A carrier's mass is the harmonic mean over directions.", "The distance to the next band is the least at one k-point, among the states within 0.1 eV of the edge.", "A density-of-states mass gives the effective density of states at 300 K, and can lie under the conductivity mass where a band isn't parabolic.", "Values are capped at 50 mₑ. A heavier mass is only rough, and the interpolation's noise can make it far too light.", "Coordinates of k are in the reciprocal axes of the conventional cell.", "The remaining notes are on the crystal's structure and ground state.", "The gap of a halide in r²SCAN is typically 25 to 35% too narrow, by our tests."], "structure": {"cell": {"a": 18.021, "b": 5.809, "c": 7.476, "beta": 111.17}, "sites": [["Sr", "4i", 0.114, 0, 0.7144], ["Sr", "4i", 0.2196, 0, 0.3238], ["Mg", "4g", 0, 0.2428, 0], ["Mg", "4i", 0.3217, 0, 0.9764], ["Mg", "4i", 0.4248, 0, 0.5429], ["F", "4e", 0.25, 0.25, 0], ["F", "4h", 0, 0.2692, 0.5], ["F", "4i", 0.0105, 0, 0.188], ["F", "4i", 0.2597, 0, 0.707], ["F", "4i", 0.3666, 0, 0.256], ["F", "4i", 0.4808, 0, 0.8173], ["F", "8j", 0.1141, 0.2358, 0.0387], ["F", "8j", 0.1505, 0.256, 0.4734]], "relaxed_in": "r²SCAN", "starting_structure": "a calculated one from the Alexandria database"}, "values": {"electron_mass_mₑ": 0.52, "electron_masses_by_direction_mₑ": {"along b": 0.5, "at 28° from the normal to the ab plane": 0.51, "at 9° from [10−1]": 0.56}, "electron_density_of_states_mass_mₑ": 0.52, "effective_density_of_conduction_states_at_300_K_per_cm3": 9.3e+18, "conduction_bottom_at": "Γ", "distance_to_the_next_conduction_band_eV": 1.37, "hole_mass_mₑ": 19, "hole_masses_by_direction_mₑ": {"along b": 13, "at 2° from c": 14, "at 2° from the normal to the bc plane": "over 50"}, "hole_density_of_states_mass_mₑ": 13, "effective_density_of_valence_states_at_300_K_per_cm3": 1.1e+21, "valence_top_at": "zone-boundary point k = (1, 0, 0)", "distance_to_the_next_valence_band_eV": 0.0}, "ground_state": {"method": "r²SCAN", "program": "dft", "energy_above_hull_meV_per_atom": 38, "magnetic_order": "none"}, "notes_on_the_results": {"notes": ["The valence band comes within 0.02 eV of its top at Γ too.", "Holes, whose edge lies at the zone-boundary point k = (1, 0, 0): 12.6 mₑ along b, 14.3 at 2° from c and 140 at 2° from the normal to the bc plane, with a harmonic mean of 19.2. Their band comes within 0.02 eV of that edge at Γ, where the gap counts as direct. Their density-of-states mass, with all bands and valleys, is 12.5 mₑ. At the edge's own wavevector, the next band lies 0.20 eV lower. Among the states within 0.1 eV of the edge, that vertical distance falls to zero."]}, "run_times": {"this_property": ["r²SCAN single point with band energies, 5 runs (30 atoms, 36 k-points): from 13 s (bands at 44 k-points) to 55 s (bands at 320 k-points) on 16 vCPUs (AMD EPYC), summing to 2.4 min.", "BoltzTraP2, band interpolation and Boltzmann transport (30 atoms, 10 bands, 255 irreducible k-points): 4 s on 4 vCPUs (AMD EPYC).", "Together these used 38 vCPU-minutes."]}}